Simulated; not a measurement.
{"formula": "C10H14Cl2N4O7P2", "space_group": "C2/c", "property": "orbital make-up of the electronic states", "method": {"name": "r²SCAN+rVV10, with Löwdin's projections of the states", "program": "our DFT code", "known_error": "In our tests on 61 crystals, our DFT code and VASP agreed within 0.05 eV on a centre and 1 point on a share nine times in ten, but another choice of orbitals often changes a share by 10 to 60% of itself, and typically moves a centre by 0.1 eV, or by 0.3 for an early metal's d and 0.7 for a metal's p."}, "notes": ["Our DFT code projects the states on free atoms' orbitals, made orthogonal by Löwdin's method, and our own script averages over energy, so counts and shares are approximate.", "A shell's centre is the mean energy of the middle 80% of its filled states, over all its element's atoms, and its marks are the means around their 10% and 90% points. Its count includes its share of the bonds, so a formally empty shell has one too.", "Energies are from the valence-band top, and states are counted down to −12 eV. A shell may have gaps between its marks, so its centre is a mean and needn't be a level. Weight in a distant band can pull a mark far out, and the centre too.", "The shares of the highest filled and the lowest empty state are means over any states that are degenerate with them. Those within 0.3 eV can differ, since a flatter band nearby can outweigh that state.", "The rest of the states lies in shells that aren't named, such as most elements' outer s, or in no orbital, as between the atoms.", "The remaining notes are on the crystal's structure and ground state.", "In a crystal of molecules, the gap in r²SCAN+rVV10 was typically 35 to 45% narrower than by G₀W₀ in our tests."], "caution": "Some of these results are doubtful; see the notes after them.", "values": {"filled_shells": {"C 2p": {"electrons_per_atom": 2.6, "centre_eV": -5.62, "lower_mark_eV": -10.1, "upper_mark_eV": -1.6}, "H 1s": {"electrons_per_atom": 0.5, "centre_eV": -7.17, "lower_mark_eV": -10.5, "upper_mark_eV": -4.4}, "P 3p": {"electrons_per_atom": 1.1, "centre_eV": -6.07, "lower_mark_eV": -9.7, "upper_mark_eV": -3.2}, "O 2p": {"electrons_per_atom": 5.0, "centre_eV": -3.62, "lower_mark_eV": -7.9, "upper_mark_eV": -1.4}, "N 2p": {"electrons_per_atom": 3.8, "centre_eV": -6.02, "lower_mark_eV": -10.3, "upper_mark_eV": -1.0}, "Cl 3p": {"electrons_per_atom": 5.1, "centre_eV": -3.3, "lower_mark_eV": -6.6, "upper_mark_eV": -1.6}}, "shares_within_0.3_eV_of_the_valence_band_top_percent": {"C 2p": 44, "N 2p": 40, "Cl 3p": 13, "O 2p": 1, "the rest": 1}, "shares_within_0.3_eV_of_the_conduction_band_bottom_percent": {"C 2p": 75, "N 2p": 19, "the rest": 6}, "shares_of_the_highest_filled_state_percent": {"N 2p": 46, "C 2p": 42, "Cl 3p": 10, "O 2p": 1, "the rest": 1}, "shares_of_the_lowest_empty_state_percent": {"C 2p": 74, "N 2p": 20, "the rest": 6}}, "structure": {"cell": {"a": 16.771, "b": 11.08, "c": 11.107, "beta": 129.59}, "sites": [["C", "8f", 0.1222, 0.1736, 0.4041], ["C", "8f", 0.123, 0.2126, 0.1937], ["C", "8f", 0.1276, 0.2993, 0.4312], ["C", "8f", 0.1315, 0.334, 0.2214], ["C", "8f", 0.1325, 0.3783, 0.3411], ["H", "8f", 0.1041, 0.0445, 0.2515], ["H", "8f", 0.1249, 0.0013, 0.4709], ["H", "8f", 0.119, 0.1731, 0.1008], ["H", "8f", 0.1096, 0.1125, 0.5664], ["H", "8f", 0.129, 0.3298, 0.5253], ["H", "8f", 0.1374, 0.475, 0.3605], ["H", "8f", 0.2277, 0.3175, 0.8852], ["P", "8f", 0.1023, 0.1914, 0.7986], ["O", "4e", 0, 0.7415, 0.25], ["O", "8f", 0.0682, 0.0935, 0.6807], ["O", "8f", 0.1573, 0.2962, 0.7824], ["O", "8f", 0.1662, 0.148, 0.9651], ["N", "8f", 0.1213, 0.0909, 0.4892], ["N", "8f", 0.1182, 0.1363, 0.2837], ["Cl", "8f", 0.1421, 0.4304, 0.1105]], "relaxed_in": "r²SCAN+rVV10", "starting_structure": "a measured one from the Crystallography Open Database"}, "ground_state": {"method": "r²SCAN+rVV10", "program": "our DFT code", "energy_above_hull_meV_per_atom": 172, "magnetic_order": "none"}, "notes_on_the_results": {"notes": ["What a shell has below the lowest energy that is counted, as in the 2s bands of N, O and F, is left out, so its count can be short. That limit may run through a band here, so the marks and centres of C 2p, H 1s and N 2p may depend on it."]}, "run_times": {"this_property": ["Our DFT code, r²SCAN+rVV10 single point with density of states (78 atoms, 4×4×4 k-mesh, 7×7×7 k-mesh for the density of states): 6.5 min on 16 vCPUs (Intel Xeon)."]}}